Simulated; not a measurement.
{"formula": "K2SrPuO4", "space_group": "P2/m", "property": "orbital make-up of the electronic states", "method": {"name": "r²SCAN+U (U = 1 eV on Pu), with Löwdin's projections of the states", "program": "dft", "known_error": "We haven't tested it with a U on an f shell, and without a U another choice of orbitals often changes a share by 10 to 60% of itself, and typically moves a centre by 0.1 eV, or by 0.3 for an early metal's d and 0.7 for a metal's p."}, "notes": ["The DFT code projects the states on free atoms' orbitals, made orthogonal by Löwdin's method, and our own script averages over energy, so counts and shares are approximate.", "A shell's centre is the mean energy of the middle 80% of its filled states, over all its element's atoms, and its marks are the means around their 10% and 90% points. Its count includes its share of the bonds, so a formally empty shell has one too.", "What a shell has below the lowest energy that is counted, as in the 2s bands of N, O and F, is left out, so its count can be short.", "Energies are from the valence-band top, and states are counted down to −12 eV, or −17 for K 3p. A shell may have gaps between its marks, so its centre is a mean and needn't be a level. Weight in a distant band can pull a mark far out, and the centre too.", "The U lowers the filled states of the shell that it acts on and raises the empty ones, so these figures depend on its size.", "In reality the 5f states of Pu are much changed by spin–orbit coupling and by correlation, which are left out, so their figures are only a rough guide.", "The shares of the highest filled and the lowest empty state are means over any states that are degenerate with them. Those within 0.3 eV can differ, since a flatter band nearby can outweigh that state.", "The rest of the states lies in shells that aren't named, such as most elements' outer s, or in no orbital, as between the atoms. Most metals' empty p shells aren't projected on, so their neighbours' counts and shares take in part of that weight.", "The empty d shell of Sr is projected on for the shares, and not for the counts.", "The d shells of Sr and Pu are wide enough to take in part of the neighbours' states, so their weight in the filled states can be too high.", "The remaining notes are on the crystal's structure and ground state.", "With spin–orbit coupling a gap in r²SCAN+U is usually too narrow, so it needn't be nearer the real one than the gap without.", "r²SCAN+U can choose the wrong magnetic order, or give one to a crystal that really has none."], "caution": "The crystal's structure or ground state is in some doubt; see the notes after the results.", "values": {"filled_shells": {"K 3p": {"electrons_per_atom": 5.9, "centre_eV": -13.47, "lower_mark_eV": -14.1, "upper_mark_eV": -12.7}, "Pu 6d": {"electrons_per_atom": 1.4, "centre_eV": -2.85, "lower_mark_eV": -3.4, "upper_mark_eV": -2.0}, "Pu 5f": {"electrons_per_atom": 4.8, "centre_eV": -1.06, "lower_mark_eV": -2.5, "upper_mark_eV": -0.1}, "O 2p": {"electrons_per_atom": 5.0, "centre_eV": -2.2, "lower_mark_eV": -3.2, "upper_mark_eV": -1.2}}, "shares_within_0.3_eV_of_the_valence_band_top_percent": {"Pu 5f": 70, "O 2p": 26, "Sr 4d": 1, "the rest": 3}, "shares_within_0.3_eV_of_the_conduction_band_bottom_percent": {"Pu 5f": 81, "O 2p": 12, "Sr 4d": 3, "Pu 6d": 1, "the rest": 4}, "shares_of_the_highest_filled_state_percent": {"Pu 5f": 73, "O 2p": 25, "the rest": 2}, "shares_of_the_lowest_empty_state_percent": {"Pu 5f": 79, "Sr 4d": 9, "O 2p": 7, "the rest": 5}}, "structure": {"cell": {"a": 6.26, "b": 3.605, "c": 6.532, "beta": 108.88}, "sites": [["K", "1a", 0, 0, 0], ["K", "1e", 0.5, 0.5, 0], ["Sr", "1f", 0, 0.5, 0.5], ["Pu", "1g", 0.5, 0, 0.5], ["O", "2m", 0.2697, 0, 0.6887], ["O", "2n", 0.2904, 0.5, 0.3072]], "relaxed_in": "r²SCAN+U (U = 1 eV on Pu)", "starting_structure": "a calculated one from the Alexandria database"}, "ground_state": {"method": "r²SCAN+U", "program": "dft", "energy_above_hull_meV_per_atom": 0, "magnetic_order": "antiferromagnetic"}, "notes_on_the_results": {"notes": ["The highest energy at which K 3p holds most of the states is −12.68 eV, and the next band begins 8.95 eV above that.", "The remaining notes are on the crystal's structure and ground state.", "The ground state's moments on plutonium are the spins alone, without the orbital moments that spin–orbit coupling brings. The real moments on plutonium, and their order, may be quite different, or they may vanish.", "The electrons with a U may settle in several states, and this is the lowest that a search found in this cell."]}, "run_times": {"this_property": ["r²SCAN+U single point with density of states, 2 runs (16 atoms, 100 k-points, 1,089-point k-mesh for the density of states, spin-polarised): 95 s to 1.9 min each on 16 vCPUs.", "Of these, the runs added for the analysis of the shells (methods run: r²SCAN+U) used 25 vCPU-minutes.", "Of these, the runs added for the analysis of the band edges (methods run: r²SCAN+U) used 30 vCPU-minutes.", "A calculation may also rest on runs that weren't added for it."]}}